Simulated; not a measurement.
{"material": "amorphous In₂O₃ on Si", "family": "amorphous insulators on silicon, germanium and other cubic channels", "design": {"channel": "Si", "host": "In", "guest": null, "share": 0.2, "nitrogen": 0}, "what": "one periodic stack of amorphous In₂O₃ and Si(001), with two interfaces", "formula": "In52O94Si88", "method": "A stack is periodic, with two abrupt interfaces on Si(001), and has no native oxide, interlayer, hydrogen or fixed charge. The insulator has just enough extra anions to take the electrons of the faces' cut bonds. The insulator was melted and quenched between the faces by the learned potential PET-MAD, with every mass set to 25 u, under restraints that keep the channel whole, its back bonds free of anions, the anions apart and the film unpolarised. Then r²SCAN relaxed it for up to about eight steps at one k-point, with the channel's inner planes held, and lined up the two sides by the potentials at their atoms. The insulator's edges are medians over 6 cells of the glass alone, which PET-MAD quenched and r²SCAN relaxed. They are from PBE0 with 1/ε∞ of exact exchange, in one snapshot of PET-MAD's zero-point and 300 K vibrations. The channel's edges are HSE06's at r²SCAN's lattice, with the valence edge raised as spin–orbit coupling raises r²SCAN's. The code is our DFT code, but for the channel's lattice and spin–orbit shift and the glass's ε∞, which are VASP's.", "check_against_measurements": {"summary": "This method failed its check, against internal photoemission from one group on 12 channels and photoemission from seven groups on silicon. Between channels, a change in the insulator's conduction edge over the channel's valence edge was 0.68 eV off (root mean square), where 0.5 was allowed and predicting no change gives 0.70. A change of insulator was 0.69 eV off for electrons, against 0.64, and 0.87 for holes, against 0.92. Without silica, both were about twice as far off as predicting no change. Against internal photoemission, the conduction edges of insulators other than silica lay 0.5 eV too low on silicon, on average, and 0.5 eV too high on germanium. Barriers for holes were 0.7 eV too high on average, and Al₂O₃'s and HfO₂'s on silicon 0.9 to 2.3 eV too high. Nine of the alloy channels weren't compared, SiGe among them. The channel's gap, which the barrier for electrons subtracts, is unchecked, as are the density, the permittivity and the bonds.", "properties": {}}, "caveats": ["The potential feels no long-range field, and it sets where the ions near the interface end up, and so the interface's dipole. Melting eight pairs again in r²SCAN moved their mean barriers by up to 0.7 eV, and the standard errors leave that out.", "A stack has a gap if r²SCAN gives it over 0.3 eV at its one k-point. The others are averaged in, and the mean is unsound if they are the majority.", "By our own rule, a cell is partly crystallised if its cations' strongest Bragg peak is over half a perfect crystal's. Glassy ones have 0.15 to 0.4 of it, and some lie between.", "The hybrid's gaps of these glasses can miss those of real films by about 2 eV either way. Silica's is 9.9 eV against a measured 8.9 (Afanas'ev and Stesmans, 2000)."], "this_stack": {"electron_barrier_ev": null, "hole_barrier_ev": null, "r2scan_gap_at_one_k_point_ev": 0.102}, "mean_of_all_stacks": {"electron_barrier_ev": null, "hole_barrier_ev": null, "percent_with_a_gap": 20.0}, "partly_crystallised": false, "strongest_bragg_peak_of_the_cations": 0.29, "mean_atom_of_the_channel_faces": {"bonds_to_insulator_anions": 2.188, "bonds_to_insulator_cations": 0.0, "bonds_along_the_face": 0.0, "share_with_under_four_bonds": 0.0}, "largest_force_left_ev_angstrom": 0.084, "quench_ps": 13.8, "structure_from_learned_potential": {"lattice_angstrom": [[10.88, 0.0, 0.0], [0.0, 10.88, 0.0], [0.0, 0.0, 32.727]], "sites_fractional": [["Si", 0.0136, 0.0243, 0.4188], ["Si", 0.2318, 0.223, 0.4147], ["Si", 0.0617, 0.5083, 0.444], ["Si", 0.2387, 0.7262, 0.4191], ["Si", 0.521, 0.0278, 0.4188], ["Si", 0.7322, 0.2309, 0.4133], ["Si", 0.5134, 0.5216, 0.4124], ["Si", 0.7196, 0.7321, 0.4201], ["Si", 0.1187, 0.3825, 0.3823], ["Si", 0.3781, 0.1234, 0.3737], ["Si", 0.1265, 0.8753, 0.3798], ["Si", 0.3703, 0.6265, 0.3724], ["Si", 0.625, 0.377, 0.3742], ["Si", 0.874, 0.1222, 0.3737], ["Si", 0.6191, 0.8746, 0.3766], ["Si", 0.8604, 0.6375, 0.3744], ["Si", 0.9998, 0.2554, 0.3351], ["Si", 0.249, 0.9963, 0.334], ["Si", 0.0005, 0.7529, 0.3352], ["Si", 0.2446, 0.4956, 0.3343], ["Si", 0.4993, 0.2519, 0.3324], ["Si", 0.748, 0.9956, 0.3332], ["Si", 0.498, 0.7525, 0.3325], ["Si", 0.7518, 0.5014, 0.3329], ["Si", 0.125, 0.125, 0.2909], ["Si", 0.375, 0.375, 0.2909], ["Si", 0.125, 0.625, 0.2909], ["Si", 0.375, 0.875, 0.2909], ["Si", 0.625, 0.125, 0.2909], ["Si", 0.875, 0.375, 0.2909], ["Si", 0.625, 0.625, 0.2909], ["Si", 0.875, 0.875, 0.2909], ["Si", 0.0, 0.0, 0.2493], ["Si", 0.25, 0.25, 0.2493], ["Si", 0.0, 0.5, 0.2493], ["Si", 0.25, 0.75, 0.2493], ["Si", 0.5, 0.0, 0.2493], ["Si", 0.75, 0.25, 0.2493], ["Si", 0.5, 0.5, 0.2493], ["Si", 0.75, 0.75, 0.2493], ["Si", 0.125, 0.375, 0.2078], ["Si", 0.375, 0.125, 0.2078], ["Si", 0.125, 0.875, 0.2078], ["Si", 0.375, 0.625, 0.2078], ["Si", 0.625, 0.375, 0.2078], ["Si", 0.875, 0.125, 0.2078], ["Si", 0.625, 0.875, 0.2078], ["Si", 0.875, 0.625, 0.2078], ["Si", 0.0, 0.25, 0.1662], ["Si", 0.25, 0.0, 0.1662], ["Si", 0.0, 0.75, 0.1662], ["Si", 0.25, 0.5, 0.1662], ["Si", 0.5, 0.25, 0.1662], ["Si", 0.75, 0.0, 0.1662], ["Si", 0.5, 0.75, 0.1662], ["Si", 0.75, 0.5, 0.1662], ["Si", 0.125, 0.125, 0.1247], ["Si", 0.375, 0.375, 0.1247], ["Si", 0.125, 0.625, 0.1247], ["Si", 0.375, 0.875, 0.1247], ["Si", 0.625, 0.125, 0.1247], ["Si", 0.875, 0.375, 0.1247], ["Si", 0.625, 0.625, 0.1247], ["Si", 0.875, 0.875, 0.1247], ["Si", 0.0008, 0.9988, 0.0818], ["Si", 0.2537, 0.2488, 0.0834], ["Si", 0.0025, 0.4947, 0.082], ["Si", 0.25, 0.746, 0.0819], ["Si", 0.5026, 0.0011, 0.0833], ["Si", 0.7544, 0.2473, 0.0795], ["Si", 0.4991, 0.5081, 0.0804], ["Si", 0.7438, 0.7453, 0.0815], ["Si", 0.1298, 0.3669, 0.0402], ["Si", 0.3982, 0.1443, 0.0434], ["Si", 0.109, 0.8529, 0.0425], ["Si", 0.3718, 0.6384, 0.0342], ["Si", 0.6239, 0.3778, 0.0396], ["Si", 0.885, 0.1198, 0.0359], ["Si", 0.6152, 0.8746, 0.0397], ["Si", 0.86, 0.6019, 0.0412], ["Si", 0.0558, 0.2064, 0.9964], ["Si", 0.2498, 0.0223, 0.9618], ["Si", 0.9567, 0.7541, 0.0051], ["Si", 0.2707, 0.4744, 0.9988], ["Si", 0.4869, 0.2777, 0.9949], ["Si", 0.7648, 0.9721, 0.9994], ["Si", 0.4482, 0.8203, 0.9929], ["Si", 0.7489, 0.4824, 0.9891], ["O", 0.3001, 0.1352, 0.6266], ["In", 0.7204, 0.0523, 0.597], ["In", 0.5956, 0.9631, 0.7134], ["In", 0.3783, 0.1192, 0.5007], ["O", 0.0666, 0.0896, 0.8592], ["O", 0.781, 0.0173, 0.8116], ["O", 0.2095, 0.746, 0.7351], ["In", 0.8087, 0.7331, 0.6804], ["In", 0.846, 0.1376, 0.4988], ["O", 0.4342, 0.5709, 0.7092], ["O", 0.8615, 0.1656, 0.6225], ["O", 0.0819, 0.3492, 0.6214], ["O", 0.4373, 0.4015, 0.6167], ["O", 0.5504, 0.7556, 0.5254], ["In", 0.9624, 0.3804, 0.9131], ["In", 0.0236, 0.5092, 0.6617], ["In", 0.7281, 0.8382, 0.5215], ["O", 0.167, 0.0996, 0.9951], ["O", 0.3576, 0.9464, 0.9878], ["In", 0.298, 0.5348, 0.6001], ["In", 0.9559, 0.2819, 0.5772], ["O", 0.1255, 0.1229, 0.4258], ["In", 0.1684, 0.361, 0.8026], ["O", 0.8998, 0.5502, 0.8852], ["O", 0.9553, 0.0056, 0.4645], ["O", 0.708, 0.0198, 0.9573], ["In", 0.1954, 0.7247, 0.9587], ["O", 0.8566, 0.708, 0.5423], ["In", 0.5198, 0.5936, 0.5003], ["In", 0.5879, 0.056, 0.8238], ["O", 0.2705, 0.1795, 0.8132], ["In", 0.0342, 0.6485, 0.8514], ["In", 0.3868, 0.1663, 0.7561], ["In", 0.2928, 0.4504, 0.7186], ["O", 0.6332, 0.4528, 0.8738], ["In", 0.4531, 0.2348, 0.6554], ["In", 0.0658, 0.6206, 0.758], ["O", 0.8566, 0.8541, 0.9855], ["O", 0.4475, 0.7213, 0.7949], ["O", 0.1178, 0.6397, 0.4288], ["O", 0.3703, 0.353, 0.8727], ["O", 0.0426, 0.1195, 0.698], ["O", 0.3477, 0.3899, 0.7775], ["O", 0.6085, 0.9404, 0.5665], ["In", 0.2384, 0.2051, 0.8777], ["O", 0.9255, 0.5294, 0.464], ["O", 0.1237, 0.3725, 0.873], ["In", 0.1114, 0.9139, 0.8799], ["O", 0.673, 0.6979, 0.6214], ["O", 0.2295, 0.8845, 0.8295], ["O", 0.1048, 0.7934, 0.5119], ["In", 0.4852, 0.4096, 0.8247], ["O", 0.8009, 0.2784, 0.4558], ["In", 0.3541, 0.8578, 0.7635], ["In", 0.8732, 0.0492, 0.6768], ["O", 0.7648, 0.2621, 0.5418], ["In", 0.5835, 0.6227, 0.9111], ["O", 0.8398, 0.3006, 0.8716], ["In", 0.3255, 0.715, 0.6799], ["In", 0.3775, 0.7759, 0.852], ["O", 0.7188, 0.8262, 0.7412], ["O", 0.467, 0.8182, 0.7106], ["In", 0.1574, 0.2163, 0.6589], ["O", 0.6053, 0.2005, 0.6156], ["O", 0.0415, 0.2511, 0.9498], ["O", 0.6162, 0.6211, 0.4335], ["In", 0.0531, 0.7788, 0.6188], ["O", 0.4989, 0.7911, 0.9469], ["O", 0.9513, 0.8735, 0.6719], ["O", 0.3002, 0.2697, 0.6993], ["O", 0.1372, 0.6315, 0.584], ["O", 0.1049, 0.4248, 0.742], ["O", 0.6984, 0.4392, 0.6139], ["In", 0.5705, 0.661, 0.7483], ["O", 0.6859, 0.6037, 0.7013], ["O", 0.8038, 0.3826, 0.9559], ["O", 0.4933, 0.996, 0.7736], ["O", 0.5042, 0.1275, 0.7057], ["O", 0.4353, 0.2773, 0.529], ["O", 0.972, 0.6469, 0.7067], ["In", 0.8097, 0.4215, 0.5012], ["O", 0.0682, 0.9482, 0.5904], ["O", 0.9979, 0.6897, 0.9609], ["O", 0.9258, 0.4635, 0.5521], ["O", 0.1392, 0.4767, 0.4865], ["In", 0.7828, 0.4828, 0.8282], ["O", 0.328, 0.7441, 0.4587], ["O", 0.2153, 0.5434, 0.6647], ["O", 0.3778, 0.3772, 0.9849], ["In", 0.6587, 0.3193, 0.7485], ["O", 0.0126, 0.9149, 0.7685], ["In", 0.2564, 0.9746, 0.5994], ["O", 0.6486, 0.1152, 0.8801], ["O", 0.4262, 0.6079, 0.8778], ["In", 0.9508, 0.284, 0.7351], ["O", 0.7574, 0.8047, 0.4601], ["In", 0.2676, 0.5034, 0.8925], ["In", 0.3135, 0.404, 0.4979], ["In", 0.5284, 0.7826, 0.5909], ["In", 0.8539, 0.7218, 0.9198], ["O", 0.2105, 0.5175, 0.9546], ["In", 0.0316, 0.6219, 0.5288], ["In", 0.1078, 0.9054, 0.7106], ["O", 0.4598, 0.9944, 0.4626], ["O", 0.2069, 0.8522, 0.6546], ["In", 0.8459, 0.8466, 0.789], ["O", 0.3036, 0.1074, 0.9261], ["O", 0.6217, 0.4972, 0.7868], ["O", 0.0332, 0.213, 0.7883], ["O", 0.8204, 0.3349, 0.7862], ["O", 0.4529, 0.4724, 0.4558], ["O", 0.3614, 0.5476, 0.5367], ["O", 0.7824, 0.1847, 0.7151], ["In", 0.6042, 0.9436, 0.9123], ["O", 0.7094, 0.963, 0.6595], ["O", 0.1616, 0.9177, 0.9402], ["In", 0.6738, 0.284, 0.9083], ["O", 0.9192, 0.6432, 0.6297], ["In", 0.0427, 0.9734, 0.5271], ["O", 0.8991, 0.3839, 0.6841], ["O", 0.6973, 0.5974, 0.9614], ["O", 0.6304, 0.1295, 0.4299], ["O", 0.4879, 0.9271, 0.8634], ["O", 0.1497, 0.5583, 0.8124], ["O", 0.2934, 0.2508, 0.4598], ["In", 0.7879, 0.5855, 0.5849], ["In", 0.5803, 0.34, 0.5694], ["O", 0.4275, 0.6558, 0.6281], ["O", 0.0154, 0.1733, 0.5294], ["O", 0.2484, 0.0117, 0.7442], ["O", 0.954, 0.8134, 0.8721], ["O", 0.3481, 0.8279, 0.5758], ["O", 0.5897, 0.3602, 0.6901], ["O", 0.1916, 0.6915, 0.8911], ["In", 0.8864, 0.1682, 0.8292], ["In", 0.5659, 0.5371, 0.6558], ["In", 0.1367, 0.0429, 0.7966], ["O", 0.6532, 0.49, 0.53], ["In", 0.2964, 0.8126, 0.5157], ["O", 0.2508, 0.007, 0.5279], ["O", 0.6935, 0.7721, 0.8937], ["O", 0.5488, 0.2379, 0.7947], ["In", 0.7473, 0.2995, 0.6564], ["O", 0.8965, 0.6528, 0.8017], ["O", 0.8364, 0.9894, 0.5392], ["O", 0.5537, 0.2406, 0.9539]]}, "structure_after_r2scan": {"lattice_angstrom": [[10.88, 0.0, 0.0], [0.0, 10.88, 0.0], [0.0, 0.0, 32.727]], "sites_fractional": [["Si", 0.0189, 0.0261, 0.4179], ["Si", 0.237, 0.2244, 0.4145], ["Si", 0.0668, 0.5092, 0.4411], ["Si", 0.2405, 0.7286, 0.4161], ["Si", 0.5203, 0.0259, 0.4177], ["Si", 0.733, 0.2288, 0.4133], ["Si", 0.5147, 0.5247, 0.4125], ["Si", 0.7197, 0.7357, 0.4193], ["Si", 0.1252, 0.3826, 0.3811], ["Si", 0.3793, 0.124, 0.3728], ["Si", 0.1273, 0.8775, 0.3786], ["Si", 0.3727, 0.6262, 0.3711], ["Si", 0.6258, 0.3773, 0.3752], ["Si", 0.8761, 0.1226, 0.3736], ["Si", 0.6192, 0.8757, 0.3753], ["Si", 0.8609, 0.6398, 0.3742], ["Si", 0.0015, 0.2557, 0.3349], ["Si", 0.2496, 0.9975, 0.3332], ["Si", 0.0023, 0.7534, 0.3348], ["Si", 0.2473, 0.4958, 0.3332], ["Si", 0.5015, 0.2532, 0.3324], ["Si", 0.7495, 0.9969, 0.3329], ["Si", 0.4992, 0.7525, 0.3317], ["Si", 0.752, 0.5008, 0.3332], ["Si", 0.125, 0.125, 0.2909], ["Si", 0.375, 0.375, 0.2909], ["Si", 0.125, 0.625, 0.2909], ["Si", 0.375, 0.875, 0.2909], ["Si", 0.625, 0.125, 0.2909], ["Si", 0.875, 0.375, 0.2909], ["Si", 0.625, 0.625, 0.2909], ["Si", 0.875, 0.875, 0.2909], ["Si", 0.0, 0.0, 0.2493], ["Si", 0.25, 0.25, 0.2493], ["Si", 0.0, 0.5, 0.2493], ["Si", 0.25, 0.75, 0.2493], ["Si", 0.5, 0.0, 0.2493], ["Si", 0.75, 0.25, 0.2493], ["Si", 0.5, 0.5, 0.2493], ["Si", 0.75, 0.75, 0.2493], ["Si", 0.125, 0.375, 0.2078], ["Si", 0.375, 0.125, 0.2078], ["Si", 0.125, 0.875, 0.2078], ["Si", 0.375, 0.625, 0.2078], ["Si", 0.625, 0.375, 0.2078], ["Si", 0.875, 0.125, 0.2078], ["Si", 0.625, 0.875, 0.2078], ["Si", 0.875, 0.625, 0.2078], ["Si", 0.0, 0.25, 0.1662], ["Si", 0.25, 0.0, 0.1662], ["Si", 0.0, 0.75, 0.1662], ["Si", 0.25, 0.5, 0.1662], ["Si", 0.5, 0.25, 0.1662], ["Si", 0.75, 0.0, 0.1662], ["Si", 0.5, 0.75, 0.1662], ["Si", 0.75, 0.5, 0.1662], ["Si", 0.125, 0.125, 0.1247], ["Si", 0.375, 0.375, 0.1247], ["Si", 0.125, 0.625, 0.1247], ["Si", 0.375, 0.875, 0.1247], ["Si", 0.625, 0.125, 0.1247], ["Si", 0.875, 0.375, 0.1247], ["Si", 0.625, 0.625, 0.1247], ["Si", 0.875, 0.875, 0.1247], ["Si", 0.003, 0.9985, 0.0822], ["Si", 0.2519, 0.2507, 0.0832], ["Si", 0.0001, 0.4969, 0.0815], ["Si", 0.2515, 0.7446, 0.0824], ["Si", 0.5032, 0.0009, 0.0836], ["Si", 0.7565, 0.2446, 0.0812], ["Si", 0.4989, 0.5075, 0.0809], ["Si", 0.7434, 0.7455, 0.0818], ["Si", 0.1317, 0.374, 0.04], ["Si", 0.3967, 0.1426, 0.0435], ["Si", 0.1099, 0.8505, 0.0435], ["Si", 0.3745, 0.6412, 0.0342], ["Si", 0.6231, 0.3704, 0.0432], ["Si", 0.8884, 0.1225, 0.0373], ["Si", 0.6194, 0.8778, 0.0403], ["Si", 0.8553, 0.6025, 0.0407], ["Si", 0.0574, 0.2115, 0.9984], ["Si", 0.2573, 0.0313, 0.9648], ["Si", 0.9566, 0.7541, 0.0061], ["Si", 0.2752, 0.4778, 0.9977], ["Si", 0.488, 0.2778, 0.9962], ["Si", 0.7702, 0.9764, 0.0009], ["Si", 0.452, 0.8274, 0.9952], ["Si", 0.7349, 0.4807, 0.9926], ["O", 0.3312, 0.1424, 0.6246], ["In", 0.7411, 0.0517, 0.5971], ["In", 0.6254, 0.9694, 0.7135], ["In", 0.3969, 0.1313, 0.5004], ["O", 0.0924, 0.0937, 0.8601], ["O", 0.8085, 0.0314, 0.8143], ["O", 0.2361, 0.7643, 0.7349], ["In", 0.847, 0.7417, 0.6877], ["In", 0.8602, 0.1398, 0.4987], ["O", 0.458, 0.5769, 0.7087], ["O", 0.8867, 0.1718, 0.6204], ["O", 0.1214, 0.3625, 0.613], ["O", 0.4663, 0.4083, 0.6165], ["O", 0.546, 0.7666, 0.5194], ["In", 0.9743, 0.3909, 0.9155], ["In", 0.0495, 0.5246, 0.6534], ["In", 0.7393, 0.8411, 0.5206], ["O", 0.1724, 0.1081, 0.9979], ["O", 0.3625, 0.9584, 0.9939], ["In", 0.3137, 0.5308, 0.6016], ["In", 0.9789, 0.2889, 0.5745], ["O", 0.13, 0.1256, 0.4253], ["In", 0.2004, 0.3667, 0.8052], ["O", 0.9154, 0.56, 0.8835], ["O", 0.9638, 0.0032, 0.4636], ["O", 0.7144, 0.0271, 0.9592], ["In", 0.2033, 0.7314, 0.9605], ["O", 0.8736, 0.7111, 0.5377], ["In", 0.5273, 0.592, 0.5021], ["In", 0.6155, 0.0607, 0.8257], ["O", 0.3016, 0.1831, 0.817], ["In", 0.0515, 0.6575, 0.8489], ["In", 0.4179, 0.176, 0.7577], ["In", 0.3185, 0.4534, 0.7182], ["O", 0.6429, 0.4511, 0.8764], ["In", 0.4832, 0.2405, 0.6556], ["In", 0.1035, 0.6326, 0.7565], ["O", 0.8626, 0.86, 0.9872], ["O", 0.4726, 0.7259, 0.7935], ["O", 0.1192, 0.6426, 0.426], ["O", 0.3775, 0.3664, 0.8702], ["O", 0.0772, 0.1319, 0.6945], ["O", 0.3778, 0.3806, 0.7752], ["O", 0.6258, 0.9399, 0.5659], ["In", 0.2562, 0.2129, 0.8809], ["O", 0.9226, 0.5152, 0.4526], ["O", 0.1339, 0.3725, 0.8764], ["In", 0.1348, 0.9152, 0.8804], ["O", 0.6725, 0.6886, 0.6124], ["O", 0.2504, 0.8865, 0.8285], ["O", 0.1314, 0.7996, 0.5129], ["In", 0.507, 0.4088, 0.8254], ["O", 0.801, 0.2739, 0.4556], ["In", 0.3855, 0.869, 0.7631], ["In", 0.9037, 0.0612, 0.6758], ["O", 0.7852, 0.2707, 0.5405], ["In", 0.5921, 0.6185, 0.9136], ["O", 0.8536, 0.3038, 0.8736], ["In", 0.3475, 0.7229, 0.6799], ["In", 0.4, 0.7801, 0.8504], ["O", 0.7571, 0.8413, 0.7405], ["O", 0.4934, 0.8268, 0.7099], ["In", 0.1865, 0.2318, 0.6542], ["O", 0.6297, 0.2029, 0.6144], ["O", 0.0359, 0.2501, 0.9517], ["O", 0.6184, 0.6245, 0.4322], ["In", 0.0724, 0.7956, 0.6214], ["O", 0.4929, 0.8071, 0.9479], ["O", 0.982, 0.8854, 0.6748], ["O", 0.3277, 0.2771, 0.696], ["O", 0.144, 0.6304, 0.5913], ["O", 0.136, 0.4378, 0.7461], ["O", 0.7293, 0.4416, 0.6124], ["In", 0.593, 0.6596, 0.7479], ["O", 0.7071, 0.62, 0.6988], ["O", 0.8053, 0.3994, 0.9569], ["O", 0.5267, 0.0018, 0.7738], ["O", 0.54, 0.1407, 0.7077], ["O", 0.4536, 0.2893, 0.5276], ["O", 0.0069, 0.6444, 0.7039], ["In", 0.8253, 0.4272, 0.4993], ["O", 0.0871, 0.9597, 0.5901], ["O", 0.005, 0.6954, 0.962], ["O", 0.9469, 0.4718, 0.5491], ["O", 0.1408, 0.4842, 0.4846], ["In", 0.7964, 0.4702, 0.8327], ["O", 0.3323, 0.7514, 0.454], ["O", 0.2394, 0.5464, 0.666], ["O", 0.3805, 0.3774, 0.9857], ["In", 0.686, 0.3202, 0.7484], ["O", 0.0392, 0.9514, 0.765], ["In", 0.2773, 0.9852, 0.5973], ["O", 0.6506, 0.12, 0.8839], ["O", 0.436, 0.6178, 0.8795], ["In", 0.985, 0.2984, 0.7347], ["O", 0.7604, 0.8093, 0.4587], ["In", 0.2713, 0.518, 0.8886], ["In", 0.3153, 0.408, 0.4981], ["In", 0.532, 0.7842, 0.5868], ["In", 0.8772, 0.7374, 0.9159], ["O", 0.2203, 0.5242, 0.9534], ["In", 0.0579, 0.6325, 0.5318], ["In", 0.1433, 0.9344, 0.7096], ["O", 0.4594, 0.9941, 0.4619], ["O", 0.234, 0.8665, 0.6543], ["In", 0.8829, 0.8706, 0.7888], ["O", 0.3185, 0.1169, 0.9306], ["O", 0.6441, 0.4991, 0.7875], ["O", 0.0658, 0.2248, 0.7883], ["O", 0.8488, 0.3393, 0.7862], ["O", 0.4524, 0.4798, 0.4558], ["O", 0.3652, 0.5489, 0.5374], ["O", 0.818, 0.1985, 0.714], ["In", 0.6076, 0.9474, 0.9154], ["O", 0.7388, 0.9721, 0.6592], ["O", 0.172, 0.9277, 0.9424], ["In", 0.6873, 0.2848, 0.9119], ["O", 0.9267, 0.6655, 0.6296], ["In", 0.0607, 0.9775, 0.5265], ["O", 0.9466, 0.3838, 0.6789], ["O", 0.6402, 0.5768, 0.9718], ["O", 0.6292, 0.1274, 0.4285], ["O", 0.5117, 0.9273, 0.862], ["O", 0.1918, 0.5612, 0.8194], ["O", 0.3014, 0.2548, 0.4589], ["In", 0.809, 0.5932, 0.5828], ["In", 0.6044, 0.3435, 0.569], ["O", 0.4373, 0.6614, 0.6274], ["O", 0.0324, 0.1764, 0.5265], ["O", 0.2841, 0.0277, 0.7454], ["O", 0.9687, 0.8285, 0.8688], ["O", 0.3547, 0.8322, 0.5728], ["O", 0.6237, 0.3703, 0.6893], ["O", 0.1959, 0.7103, 0.8935], ["In", 0.92, 0.1803, 0.8299], ["In", 0.5892, 0.546, 0.6529], ["In", 0.1688, 0.0533, 0.7982], ["O", 0.6694, 0.4969, 0.5288], ["In", 0.3266, 0.8326, 0.5102], ["O", 0.2685, 0.0185, 0.5264], ["O", 0.7018, 0.7715, 0.9018], ["O", 0.5801, 0.2418, 0.7967], ["In", 0.7801, 0.3087, 0.6555], ["O", 0.9542, 0.6883, 0.7947], ["O", 0.8518, 0.9914, 0.5393], ["O", 0.5618, 0.2433, 0.9565]]}, "definitions": "The barrier for holes is the channel's valence edge less the insulator's, and that for electrons is the insulator's conduction edge less the channel's. By our own rule, the glass's valence edge passes over one filled level for every 20 anions, which in oxides usually puts it 0.2 to 0.7 eV under the highest, and with nitrogen can put it further. Its conduction edge passes over up to as many empty levels that are spread over fewer than ten atoms.", "notes_on_the_results": {"why_null": "Most of this design's stacks have no gap, so charge can cross their interfaces and pin the line-up. The mean barriers are left null, as are those of each stack with no gap."}, "run_times": ["r²SCAN and HSE06 on the channel's crystal in our DFT code (8 atoms): 26 s on 16 vCPUs (Intel Xeon).", "melt, quench and vibrations of the glass with PET-MAD, 6 runs (115 atoms): 1,498 to 3,510 s each on 4 vCPUs (AMD EPYC, Intel Xeon).", "r²SCAN relaxation of the glass in our DFT code, 6 runs (115 atoms): 99 to 531 s each on 16 vCPUs (AMD EPYC, Intel Xeon).", "levels of the glass in our DFT code, once with HSE06 and twice with dielectric-dependent PBE0, 6 runs (115 atoms): 359 to 813 s each on 16 vCPUs (AMD EPYC, Intel Xeon).", "melt and quench of the insulator on the channel with PET-MAD, 10 runs (234 atoms): 618 to 1,409 s each on 16 vCPUs (AMD EPYC, Intel Xeon).", "r²SCAN relaxation of the stack in our DFT code, 10 runs (234 atoms): 127 to 405 s each on 16 vCPUs (AMD EPYC, Intel Xeon)."]}